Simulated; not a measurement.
{"formula": "K2NaTiF6", "space_group": "Immm", "property": "effective masses", "method": {"name": "r²SCAN+U without spin–orbit coupling or phonons, as the bare bands' conductivity masses, averaged over each edge's carriers at 300 K", "program": "The DFT code and BoltzTraP2 26.3.1"}, "notes": ["A carrier's mass is the harmonic mean over directions.", "The distance to the next band is the least at one k-point, among the states within 0.1 eV of the edge.", "A density-of-states mass is that of one band with both spins which would hold as many carriers.", "The moments are held in their order, which a real crystal may have lost at 300 K. Another order, even of nearly the same energy, can halve or double a heavy mass.", "Values are capped at 50 mₑ. A heavier mass is only rough, and the interpolation's noise can make it far too light.", "These masses can depend strongly on the U, and with the same U two codes differed by a quarter in one of our tests. Real carriers in such a crystal may hop as small polarons, which are left out.", "Coordinates of k are in the reciprocal axes of the conventional cell.", "The remaining notes are on the crystal's structure and ground state.", "In our tests on five chlorides and bromides, the gap in r²SCAN with a U was up to 1.5 eV too narrow. We have tested no fluoride, whose gap may be several eV too narrow.", "r²SCAN+U can choose the wrong magnetic order, or give one to a crystal that really has none.", "A U can give moments to a compound with one d electron that really has none, as it does the metal SrVO₃, and VO₂, whose ions really pair.", "With a U, an order of the d orbitals can distort a crystal far more than it really does."], "caution": "Some of these results are doubtful; see the notes after them.", "values": {"electron_mass_mₑ": 23, "electron_masses_by_direction_mₑ": {"along a": 16, "along b": 22, "along c": "over 50"}, "electron_density_of_states_mass_mₑ": 15, "effective_density_of_conduction_states_at_300_K_per_cm3": 1.5e+21, "conduction_bottom_at": "Γ", "distance_to_the_next_conduction_band_of_its_spin_eV": 0.0, "distance_to_the_conduction_bottom_of_the_other_spin_eV": 0.62, "hole_mass_mₑ": 29, "hole_masses_by_direction_mₑ": {"along c": 19, "along a": 34, "along b": 43}, "hole_density_of_states_mass_mₑ": 10, "effective_density_of_valence_states_at_300_K_per_cm3": 8.1e+20, "valence_top_at": "zone-boundary point k = (0, 0, 1)", "distance_to_the_next_valence_band_of_its_spin_eV": "over 3", "distance_to_the_valence_top_of_the_other_spin_eV": "over 3"}, "structure": {"cell": {"a": 5.831, "b": 5.955, "c": 8.418}, "sites": [["K", "4i", 0, 0, 0.25], ["Na", "2b", 0, 0.5, 0.5], ["Ti", "2d", 0.5, 0, 0.5], ["F", "4j", 0.5, 0, 0.2629], ["F", "8n", 0.2322, 0.2623, 0]], "relaxed_in": "r²SCAN+U (U = 1.4 eV on Ti)", "starting_structure": "a calculated one from the Materials Project"}, "ground_state": {"method": "r²SCAN+U", "program": "dft", "energy_above_hull_meV_per_atom": 0, "magnetic_order": "ferromagnetic", "kind_of_order_is_decided_in_this_method": false}, "notes_on_the_results": {"notes": ["Electrons, whose edge lies at Γ: 15.6 mₑ along a, 21.9 along b and 54 along c, with a harmonic mean of 23.4. Their density-of-states mass, that of one band with both spins which would hold as many carriers as all their valleys do, is 15.0 mₑ. At the edge's own wavevector, the next band of its spin lies 0.01 eV higher. Among the states within 0.1 eV of the edge, that vertical distance falls to zero. The other spin's edge lies about 0.62 eV higher.", "Holes, whose edge lies at the zone-boundary point k = (0, 0, 1): 19.2 mₑ along c, 34.4 along a and 42.6 along b, with a harmonic mean of 28.7. Their density-of-states mass, that of one band with both spins which would hold as many carriers as all their valleys do, is 10.1 mₑ. At the edge's own wavevector, the next band of its spin lies 4.82 eV lower. Among the states within 0.1 eV of the edge, that vertical distance falls to about 4.62 eV. The other spin's edge lies about 4.66 eV lower.", "The remaining notes are on the crystal's structure and ground state.", "The crystal's relaxation began in space group Fm-3m with 10 atoms in the primitive cell, and didn't keep that symmetry.", "The magnetic order is undecided, since the lowest states are too close to rank with confidence.", "The gap depends on the order: in r²SCAN+U and on the same k-points, another state, with opposed spins and no net moment, has a gap that is 0.06 eV wider."], "on_the_method": {"known_error": "We have no test on magnets or on bands as narrow as its electrons' and holes', whose masses depend strongly on the functional and the U, and whose real carriers often hop as small polarons."}}, "run_times": {"this_property": ["r²SCAN+U single point with band energies, 4 runs (10 atoms, 300 k-points, spin-polarised): from 8 s (bands at 57 k-points) to 32 s (bands at 64 k-points) on 16 vCPUs, summing to 78 s.", "BoltzTraP2, band interpolation and Boltzmann transport (10 atoms, 3 bands, 85 irreducible k-points): 5 s on 4 vCPUs (Intel Xeon).", "Together these used 21 vCPU-minutes."]}}